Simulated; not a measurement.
{"formula": "FeCoIr2", "space_group": "P4/mmm", "property": "electric field gradients and quadrupole couplings", "method": {"name": "r²SCAN", "program": "dft", "known_error": "These runs use the DFT code's usual PAW data, as the ground state did."}, "notes": ["The gradients are for atoms at rest. Vzz is the tensor's principal value of largest size. A coupling is the size of eQVzz/h, for the isotope's tabulated quadrupole moment Q (Stone, IAEA, INDC(NDS)-0833, 2021).", "Spin–orbit coupling is left out, which can move the gradients at and beside Ir. In our tests it moved some heavy elements' by next to nothing, and Bi's in Bi₂Se₃ by over half.", "The gradients are those of the magnetic state, whose order, uneven filling of the orbitals or slight distortion can give a site a gradient or an asymmetry that the structure's symmetry forbids. Where it makes a site's atoms differ, the largest is given. An NQR line leaves out the hyperfine field of that order, which would split it.", "The remaining notes are on the crystal's structure and ground state.", "r²SCAN puts the magnetic metals Cr, Fe and Co too low in energy beside many of their compounds, so one that has been made can seem unstable, most of all where that element is among its competing phases.", "r²SCAN can give a metal moments that are too large, or that the real one lacks, and can choose the wrong order."], "caution": "Some of these results are doubtful; see the notes after them.", "values": {"sites": {"Fe": {"Vzz_1e21_V_per_m2": -1.76, "asymmetry": 0.8}, "Co": {"Vzz_1e21_V_per_m2": -8.31, "asymmetry": 0.84, "isotope": "59Co", "quadrupole_coupling_size_MHz": 84.4, "highest_NQR_line_MHz": 16.7}, "Ir": {"Vzz_1e21_V_per_m2": 10.7, "asymmetry": 0.3, "Vzz_axis": "along c", "isotope": "191Ir", "quadrupole_coupling_size_MHz": 212, "highest_NQR_line_MHz": 108}}}, "structure": {"cell": {"a": 3.859, "c": 3.503}, "sites": [["Fe", "1a", 0, 0, 0], ["Co", "1c", 0.5, 0.5, 0], ["Ir", "2e", 0, 0.5, 0.5]], "relaxed_in": "r²SCAN", "starting_structure": "a calculated one from the Alexandria database"}, "ground_state": {"method": "r²SCAN", "program": "dft", "energy_above_hull_meV_per_atom": 64, "magnetic_order": "antiferromagnetic"}, "notes_on_the_results": {"notes": ["By Löwdin's projections in the DFT code, Ir's d orbitals hold 8.08 electrons, and dxy + dx²−y² − (dxz + dyz)/2 − dz² is −0.10, with z along the axis of Vzz. These counts move charge from anions to cations, so they compare only between sites with like neighbours, and to about 0.03 electron. A positive imbalance makes Vzz more positive, but uneven p orbitals, which aren't counted, often outweigh it.", "The gradient at Ir is less sure than the known error says.", "At Fe and Co, a coarser mesh of k-points may change the gradient by up to a quarter, or by 0.04 × 10²¹ V/m² where it is small.", "Where the asymmetry is near 1, Vzz's sign and axis say little.", "The remaining notes are on the crystal's structure and ground state.", "In its magnetic order, a distortion strains the crystal by up to 0.4%, which is averaged out in the structure that is given."]}, "run_times": {"this_property": ["r²SCAN single point with electric field gradients (8 atoms, 3,740 k-points, spin-polarised): 81 s on 16 vCPUs (Intel Xeon).", "r²SCAN single point with electric field gradients on a coarser k-mesh as a check (8 atoms, 1,764 k-points, spin-polarised): 64 s on 16 vCPUs (Intel Xeon).", "r²SCAN single point (8 atoms, 1,944 k-points, spin-polarised): 93 s on 16 vCPUs (Intel Xeon).", "Together these used 63 vCPU-minutes."]}}